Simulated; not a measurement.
{"formula": "Mg3WIr4", "space_group": "P4/mmm", "property": "optical response and colour of a metal", "method": {"name": "r²SCAN", "program": "dft", "known_error": "In our tests on 21 metals, its reflectance near 633 nm missed the measured one by 4 percentage points in the median, but by 19 to 28 in copper, TiN and AuAl₂, and in an earlier test by 38 in VN."}, "notes": ["The spectrum is that of independent particles, without local fields or spin–orbit coupling. The free electrons' damping isn't calculated, but taken as 0.1 eV. The transitions between bands are smeared by 0.1 eV, and their lifetimes, which would smooth peaks and dips, are left out.", "A reflectance is a flat surface's at normal incidence, and the colour is that of its mirror reflection in daylight. They and ε are means over polarisations. The film is free-standing and has that mean ε, and the sunlight is AM1.5G. The sphere is far smaller than the wavelength, and a value for a range is a mean over photon energy. The dip is the lowest clear local minimum from 390 to 750 nm, and its place is only rough.", "The lowest plasmon is taken as the first energy at which ε₁ rises through zero with an ε₂ under 2, or under 5 if that zero is sharp. The strongest peak of energy loss can lie far higher. Over 8 eV ε₁ often grazes zero, so the plasmon can be many eV wide, and another zero could have counted. Its energy hasn't been tested against measurement."], "structure": {"cell": {"a": 4.362, "c": 6.208}, "sites": [["Mg", "1a", 0, 0, 0], ["Mg", "1b", 0, 0, 0.5], ["Mg", "1c", 0.5, 0.5, 0], ["W", "1d", 0.5, 0.5, 0.5], ["Ir", "4i", 0, 0.5, 0.2579]], "relaxed_in": "r²SCAN", "starting_structure": "a guess, made by putting other elements into another crystal's structure, and relaxing or resizing it with learned potentials"}, "values": {"unscreened_plasma_energy_of_free_electrons_eV": 2.59, "polarisation_of_plasmon_and_onset": "none, as they are those of the mean ε", "lowest_plasmon_eV": 19.58, "interband_onset_eV": null, "reflectance_percent": {"450 nm": 55, "550 nm": 52, "633 nm": 51, "650 nm": 51}, "permittivity_at_633_nm": {"ε1": 8.4, "ε2": 22}, "dip_in_reflectance": {"wavelength_nm": 610, "reflectance_percent": 50}, "interband_ε2": {"0.5 eV": 72, "0.75 eV": 52, "1 eV": 31, "1.25 eV": 27, "1.5 eV": 28, "2 eV": 22, "3 eV": 21, "5 eV": 8.8}, "colour_CIELAB": {"L*": 77, "a*": -1, "b*": -3, "C*": 3}, "sunlight_absorbed_by_an_opaque_piece_percent": 44, "daylight_through_a_10_nm_film_percent": 18, "width_of_hyperbolic_range_eV": 0.0, "absorption_of_a_small_sphere_in_water_um2_per_um3": {"400 to 700 nm": 9.7, "700 to 1350 nm": 4.4}, "mean_interband_ε2_from_800_to_2500_nm": 40}, "ground_state": {"method": "r²SCAN", "program": "dft", "energy_above_hull_meV_per_atom": 0, "magnetic_order": "none"}, "notes_on_the_results": {"notes": ["The mean ε₁ first rises through zero at 0.24 eV, but with an ε₂ of 90 that is too damped to count as a plasmon. The lowest zero that is sharp, or has little loss, is the plasmon at 19.58 eV.", "Up to 8 eV, the mean ε₂ of the transitions between bands has local peaks of 72 at 0.5 eV and 11 at 5.3 eV. It is already over 1 at 0.3 eV, the lowest energy that is looked at, so no onset is given. A clear window, in which it stays under 1 just above the plasmon, is looked for only where the plasmon lies under 5 eV.", "At 633 nm, depending on the polarisation, it reflects 54% across c and 45% along c, a contrast of 8 points by the unrounded values.", "Between 0.5 and 5 eV, a small sphere of it in water absorbs with its most prominent peak at 4.88 eV, where its cross-section for each volume is 60 μm² per μm³ and ε is −1.8 + 7.7i. The sphere's plasmon needs ε₁ near −3.5 and a small ε₂.", "From 0.67 eV to 1.32 eV, ε₁ is negative for one polarisation and positive for another, and that is the widest of several such stretches. But to count as hyperbolic it has to be larger in size than ε₂ in both, and no such range is 0.05 eV wide. Within that stretch it comes nearest at 1.01 eV, where ε is 18 + 31i across c and −20 + 32i along c."]}, "run_times": {"this_property": ["r²SCAN single point with independent-particle optics (8 atoms, 490 k-points, 245-point k-mesh for the optics, 120 bands, k·p interpolation between the k-points): 57 s on 4 vCPUs (AMD EPYC)."]}}